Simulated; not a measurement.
{"material": "Ni₃Sn₄ on Si(001)", "family": "metallic compounds on silicon and germanium", "design": {"semiconductor": "Si", "face": "(001)", "contact": "Ni3Sn4"}, "name": "Ni₃Sn₄ on Si(001)", "semiconductor": "Si", "semiconductor_face": "(001)", "contact": "Ni3Sn4", "contact_structure": "relaxed from COD 2106093", "contact_space_group": "C2/m", "spin": "none, so any magnetic order is left out", "terminating_element": null, "segregated_element": null, "method": "Periodic cells of alternating semiconductor and contact, each with two interfaces and its own orientation of the contact, which takes the strain. The learned potential PET-MAD chose each cell's endings and arrangement. Our DFT code then relaxed all but the semiconductor's middle in r²SCAN (PAW, 480 eV). A barrier joins r²SCAN's Fermi level to the bulk's HSE06 band edges through the electrostatic potential in that middle, with spin–orbit coupling in the valence edge. It and the interface energy are means of the cell's two interfaces. The interface energy is against the bulk semiconductor and the strained contact, whose strain energy is the learned potential's, at the chemical potentials given, which are in the middle of any range that is left free, and against the pure element for any added atoms. That with no reservoir has each cell at the potentials that favour it least, of those that the two crystals allow. A relaxation has settled once its forces are under 0.12 eV/Å and the next step promises under 0.03 eV, or once they are under 0.35 eV/Å and two steps have gained under 0.03 eV.", "check_against_measurements": {"summary": "This method failed its comparison with measurements on such contacts. Against published barriers of 12 compound contacts on Si and Ge, half of them sputtered nitrides and most with one reading, it was 0.30 eV off (root mean square). The difference between two contacts was 0.36 eV off, which is worse than the 0.26 eV of predicting none, and had the right sign in only 7 of 18 pairs that differ by 0.2 eV or more. Three of the nitrides, including the worst miss, had an amorphous layer at the interface, which the calculation lacks, but it fails without them too. SiGe and interface energies are unchecked. So these values are this method's, and aren't known to be a real contact's.", "properties": {}}, "notes": ["every interface is clean and at 0 K; the search lets the outer 3 to 4 Å of each crystal mix, which for a reactive metal can take up most or all of the contact, as that may be only 11 Å thick", "the search is short and can miss the lowest arrangement, and the barriers have no image lowering or band bending", "the k-mesh is shifted to leave out the zone's centre, so states at a band's very edge aren't sampled; a negative barrier means that the Fermi level lies in the band, and its size is rough", "VASP supplied the band edges' small steps from the k-mesh to the true extrema, and the spin–orbit shift"], "caution": "Some of these results are doubtful; see the notes after them.", "electron_barrier_eV": 0.6, "hole_barrier_eV": 0.52, "hse06_band_gap_eV": 1.12, "interface_energy_J_per_m2": 0.82, "interface_energy_with_no_reservoir_J_per_m2": 1.01, "values_are": "means over the cells", "cells_without_a_result": 0, "barrier_standard_error_eV": 0.1, "barrier_standard_error_is": "from the 0.14 eV by which such a contact's cells usually scatter", "chemical_potentials_against_the_elements_eV": {"Si": 0.0, "Ni": -0.29, "Sn": -0.21}, "cells": [{"contact_face": "(001)", "contact_strains_percent": [-0.0, -0.1], "area_angstrom2": 74.0, "formula": "Ni33Si80Sn38", "electron_barrier_eV": 0.67, "hole_barrier_eV": 0.45, "interface_energy_J_per_m2": 0.73, "rough_electron_barriers_at_the_semiconductors_upper_and_lower_faces_from_the_field_in_its_middle_eV": [0.59, 0.76], "k_mesh": [4, 4, 1], "largest_force_eV_per_angstrom": 0.096, "relaxation_settled": true, "thickest_mixed_layer_angstrom": 0.9, "contact_atoms": 71, "contact_atoms_over_3.6_angstrom_from_the_semiconductors": 46, "structure_from_the_learned_potential": {"lattice_angstrom": [[3.846, 7.693, 0.0], [-7.693, 3.846, 0.0], [-1.128, 4.837, 38.255]], "species": ["Sn", "Sn", "Sn", "Sn", "Sn", "Sn", "Ni", "Ni", "Ni", "Sn", "Sn", "Sn", "Ni", "Ni", "Sn", "Sn", "Sn", "Ni", "Ni", "Si", "Si", "Si", "Si", "Si", "Si", "Si", "Si", "Si", "Si", "Si", "Si", "Si", "Si", "Si", "Si", "Si", "Si", "Si", "Si", "Si", "Si", "Si", "Si", "Si", "Si", "Si", "Si", "Si", "Si", "Si", "Si", "Si", "Si", "Si", "Si", "Si", "Si", "Si", "Si", "Si", "Si", "Si", "Si", "Si", "Si", "Si", "Si", "Si", "Si", "Si", "Si", "Si", "Si", "Si", "Si", "Si", "Si", "Si", "Si", "Si", "Si", "Si", "Si", "Si", "Si", "Si", "Si", "Si", "Si", "Si", "Si", "Si", "Si", "Si", "Si", "Ni", "Si", "Sn", "Si", "Si", "Ni", "Ni", "Sn", "Si", "Ni", "Ni", "Sn", "Ni", "Ni", "Ni", "Sn", "Sn", "Sn", "Sn", "Sn", "Ni", "Ni", "Ni", "Sn", "Sn", "Sn", "Sn", "Sn", "Sn", "Ni", "Ni", "Ni", "Ni", "Ni", "Ni", "Sn", "Sn", "Sn", "Sn", "Sn", "Sn", "Ni", "Ni", "Ni", "Sn", "Sn", "Sn", "Sn", "Sn", "Sn", "Ni", "Ni", "Ni", "Ni", "Ni", "Ni"], "cartesian_positions_angstrom": [[3.29, 7.917, -15.222], [-0.597, 6.6, -15.211], [-4.46, 5.349, -15.195], [-3.414, 2.219, -14.74], [-3.375, 8.669, -14.7], [0.398, 3.539, -14.588], [1.183, 7.677, -13.706], [-2.66, 6.443, -13.666], [-6.51, 5.196, -13.582], [1.956, 5.487, -12.725], [-2.049, 4.172, -12.705], [-5.71, 2.921, -12.692], [-3.392, 1.941, -12.218], [-3.338, 8.536, -12.154], [-0.992, 1.084, -12.135], [-4.698, 6.361, -12.086], [-0.883, 7.43, -11.998], [0.385, 3.524, -11.881], [-6.51, 4.745, -10.95], [-3.662, 10.025, -10.425], [0.019, 5.268, -10.354], [-3.803, 2.57, -10.119], [-3.932, 4.97, -9.988], [-0.019, 2.517, -9.915], [1.999, 5.827, -9.066], [-1.898, 5.651, -8.915], [-1.899, 9.696, -8.882], [-1.966, 2.063, -8.731], [-5.769, 5.644, -8.716], [-1.907, 7.673, -7.627], [1.995, 3.906, -7.593], [1.892, 7.689, -7.573], [-1.916, 3.908, -7.342], [-5.833, 3.777, -7.346], [-0.02, 7.685, -6.177], [-3.87, 3.854, -6.06], [-3.801, 7.69, -6.175], [-7.78, 3.835, -6.098], [0.08, 3.863, -6.127], [0.0, 9.616, -4.76], [-3.846, 5.77, -4.76], [-3.846, 9.616, -4.76], [0.0, 1.923, -4.76], [0.0, 5.77, -4.76], [1.923, 5.77, -3.4], [-1.923, 1.923, -3.4], [-1.923, 5.77, -3.4], [-1.923, 9.616, -3.4], [-5.77, 5.77, -3.4], [1.923, 7.693, -2.04], [-1.923, 3.846, -2.04], [-1.923, 7.693, -2.04], [-5.77, 3.846, -2.04], [-5.77, 7.693, -2.04], [-3.846, 7.693, -0.68], [-7.693, 3.846, -0.68], [0.0, 3.846, -0.68], [0.0, 7.693, -0.68], [-3.846, 3.846, -0.68], [-3.846, 9.616, 0.68], [0.0, 1.923, 0.68], [0.0, 5.77, 0.68], [0.0, 9.616, 0.68], [-3.846, 5.77, 0.68], [-1.923, 5.77, 2.04], [-1.923, 9.616, 2.04], [-5.77, 5.77, 2.04], [1.923, 5.77, 2.04], [-1.923, 1.923, 2.04], [-1.923, 7.693, 3.4], [-5.77, 3.846, 3.4], [-5.77, 7.693, 3.4], [1.923, 7.693, 3.4], [-1.923, 3.846, 3.4], [0.0, 3.846, 4.76], [0.0, 7.693, 4.76], [-3.846, 3.846, 4.76], [-3.846, 7.693, 4.76], [-3.846, 11.539, 4.76], [0.016, 5.776, 6.073], [0.006, 9.646, 6.156], [-3.845, 5.748, 6.125], [-3.844, 9.62, 6.149], [-0.034, 1.903, 6.128], [-1.877, 5.67, 7.43], [-5.794, 5.78, 7.463], [1.886, 5.798, 7.476], [-1.914, 9.687, 7.538], [-1.933, 1.916, 7.57], [-1.878, 7.624, 8.674], [1.615, 3.866, 8.776], [-5.929, 3.96, 8.945], [1.864, 7.658, 8.937], [-1.496, 3.836, 8.946], [-3.962, 7.672, 9.683], [0.132, 3.211, 10.347], [-0.167, 0.911, 10.399], [-3.532, 2.992, 10.445], [-0.304, 7.446, 10.434], [-3.909, 5.715, 10.859], [-1.748, 4.96, 11.066], [1.919, 7.062, 11.135], [-3.317, 9.704, 11.178], [0.585, 5.174, 11.138], [-5.659, 4.218, 11.205], [-0.867, 9.047, 11.936], [-6.453, 6.35, 12.702], [-0.086, 0.128, 12.74], [-0.141, 6.596, 12.746], [-3.938, 5.292, 12.987], [-2.569, 7.443, 13.033], [1.39, 8.858, 13.019], [-1.537, 4.38, 13.555], [2.275, 5.714, 13.52], [-5.326, 3.22, 13.648], [-4.691, 7.356, 14.471], [-0.76, 8.626, 14.525], [-0.725, 2.229, 14.496], [-3.898, 5.169, 15.548], [-0.057, 6.417, 15.454], [3.816, 7.692, 15.427], [-2.844, 2.043, 16.091], [0.987, 3.318, 16.059], [-2.869, 8.448, 16.063], [2.366, 5.59, 16.183], [-5.324, 3.011, 16.242], [-1.468, 4.309, 16.212], [-3.512, 4.022, 17.857], [0.337, 5.297, 17.832], [-3.526, 10.421, 17.83], [1.713, 7.569, 17.976], [-5.993, 5.003, 17.986], [-2.13, 6.298, 17.987], [-4.952, 8.315, 18.585], [-1.107, 9.609, 18.614], [-1.099, 3.197, 18.601], [-4.209, 6.108, 19.54], [-0.359, 7.396, 19.54], [-0.379, 0.977, 19.542], [-3.472, 3.901, 20.491], [0.38, 5.185, 20.476], [-3.488, 10.306, 20.477], [1.398, 8.491, 21.122], [-6.29, 5.914, 21.095], [-2.434, 7.208, 21.104], [-4.914, 8.192, 21.213], [-1.067, 9.482, 21.245], [-1.053, 3.074, 21.224], [-3.102, 2.789, 22.865], [0.74, 4.106, 22.863], [-3.122, 9.21, 22.85]]}, "structure_relaxed_in_r2scan": {"lattice_angstrom": [[3.846, 7.693, 0.0], [-7.693, 3.846, 0.0], [-1.091, 4.822, 38.276]], "species": ["Sn", "Sn", "Sn", "Sn", "Sn", "Sn", "Ni", "Ni", "Ni", "Sn", "Sn", "Sn", "Ni", "Ni", "Sn", "Sn", "Sn", "Ni", "Ni", "Si", "Si", "Si", "Si", "Si", "Si", "Si", "Si", "Si", "Si", "Si", "Si", "Si", "Si", "Si", "Si", "Si", "Si", "Si", "Si", "Si", "Si", "Si", "Si", "Si", "Si", "Si", "Si", "Si", "Si", "Si", "Si", "Si", "Si", "Si", "Si", "Si", "Si", "Si", "Si", "Si", "Si", "Si", "Si", "Si", "Si", "Si", "Si", "Si", "Si", "Si", "Si", "Si", "Si", "Si", "Si", "Si", "Si", "Si", "Si", "Si", "Si", "Si", "Si", "Si", "Si", "Si", "Si", "Si", "Si", "Si", "Si", "Si", "Si", "Si", "Si", "Ni", "Si", "Sn", "Si", "Si", "Ni", "Ni", "Sn", "Si", "Ni", "Ni", "Sn", "Ni", "Ni", "Ni", "Sn", "Sn", "Sn", "Sn", "Sn", "Ni", "Ni", "Ni", "Sn", "Sn", "Sn", "Sn", "Sn", "Sn", "Ni", "Ni", "Ni", "Ni", "Ni", "Ni", "Sn", "Sn", "Sn", "Sn", "Sn", "Sn", "Ni", "Ni", "Ni", "Sn", "Sn", "Sn", "Sn", "Sn", "Sn", "Ni", "Ni", "Ni", "Ni", "Ni", "Ni"], "cartesian_positions_angstrom": [[3.262, 7.924, -15.209], [-0.627, 6.602, -15.203], [-4.486, 5.35, -15.196], [-3.43, 2.222, -14.742], [-3.407, 8.672, -14.686], [0.37, 3.545, -14.592], [1.153, 7.671, -13.704], [-2.687, 6.435, -13.673], [-6.541, 5.196, -13.591], [1.942, 5.494, -12.702], [-2.073, 4.166, -12.71], [-5.732, 2.915, -12.72], [-3.427, 1.944, -12.237], [-3.356, 8.532, -12.128], [-1.044, 1.086, -12.117], [-4.724, 6.332, -12.068], [-0.908, 7.42, -11.993], [0.38, 3.499, -11.888], [-6.57, 4.671, -10.97], [-3.651, 10.056, -10.411], [0.02, 5.253, -10.347], [-3.785, 2.583, -10.118], [-3.908, 4.968, -9.956], [-0.006, 2.491, -9.903], [2.005, 5.82, -9.058], [-1.886, 5.645, -8.897], [-1.879, 9.69, -8.882], [-1.966, 2.057, -8.72], [-5.771, 5.651, -8.705], [-1.893, 7.674, -7.619], [2.016, 3.905, -7.573], [1.895, 7.683, -7.565], [-1.912, 3.899, -7.325], [-5.826, 3.777, -7.346], [-0.011, 7.688, -6.169], [-3.87, 3.854, -6.057], [-3.79, 7.689, -6.165], [-7.776, 3.832, -6.099], [0.089, 3.865, -6.125], [0.0, 9.616, -4.76], [-3.846, 5.77, -4.76], [-3.846, 9.616, -4.76], [0.0, 1.923, -4.76], [0.0, 5.77, -4.76], [1.923, 5.77, -3.4], [-1.923, 1.923, -3.4], [-1.923, 5.77, -3.4], [-1.923, 9.616, -3.4], [-5.77, 5.77, -3.4], [1.923, 7.693, -2.04], [-1.923, 3.846, -2.04], [-1.923, 7.693, -2.04], [-5.77, 3.846, -2.04], [-5.77, 7.693, -2.04], [-3.846, 7.693, -0.68], [-7.693, 3.846, -0.68], [0.0, 3.846, -0.68], [0.0, 7.693, -0.68], [-3.846, 3.846, -0.68], [-3.846, 9.616, 0.68], [0.0, 1.923, 0.68], [0.0, 5.77, 0.68], [0.0, 9.616, 0.68], [-3.846, 5.77, 0.68], [-1.923, 5.77, 2.04], [-1.923, 9.616, 2.04], [-5.77, 5.77, 2.04], [1.923, 5.77, 2.04], [-1.923, 1.923, 2.04], [-1.923, 7.693, 3.4], [-5.77, 3.846, 3.4], [-5.77, 7.693, 3.4], [1.923, 7.693, 3.4], [-1.923, 3.846, 3.4], [0.0, 3.846, 4.76], [0.0, 7.693, 4.76], [-3.846, 3.846, 4.76], [-3.846, 7.693, 4.76], [-3.846, 11.539, 4.76], [0.015, 5.782, 6.069], [0.006, 9.648, 6.149], [-3.838, 5.744, 6.115], [-3.839, 9.617, 6.144], [-0.045, 1.907, 6.122], [-1.873, 5.669, 7.434], [-5.794, 5.783, 7.431], [1.891, 5.803, 7.464], [-1.905, 9.694, 7.535], [-1.949, 1.933, 7.578], [-1.855, 7.63, 8.67], [1.635, 3.863, 8.736], [-5.97, 3.974, 8.922], [1.894, 7.666, 8.928], [-1.496, 3.849, 8.953], [-3.953, 7.694, 9.646], [0.163, 3.247, 10.316], [-0.201, 0.95, 10.416], [-3.552, 2.988, 10.5], [-0.339, 7.426, 10.457], [-3.929, 5.736, 10.836], [-1.776, 4.944, 11.066], [1.862, 7.113, 11.123], [-3.34, 9.728, 11.179], [0.56, 5.176, 11.185], [-5.703, 4.277, 11.161], [-0.899, 9.018, 11.966], [-6.454, 6.38, 12.691], [-0.104, 0.164, 12.766], [-0.134, 6.6, 12.785], [-3.916, 5.288, 12.961], [-2.58, 7.468, 13.066], [1.372, 8.881, 13.044], [-1.534, 4.36, 13.554], [2.314, 5.716, 13.516], [-5.347, 3.228, 13.63], [-4.696, 7.332, 14.467], [-0.765, 8.63, 14.55], [-0.7, 2.224, 14.516], [-3.881, 5.139, 15.53], [-0.047, 6.408, 15.461], [3.815, 7.685, 15.463], [-2.832, 2.022, 16.106], [1.011, 3.297, 16.092], [-2.863, 8.424, 16.08], [2.38, 5.556, 16.187], [-5.318, 2.983, 16.247], [-1.443, 4.271, 16.215], [-3.51, 4.035, 17.861], [0.328, 5.334, 17.852], [-3.531, 10.44, 17.854], [1.714, 7.589, 17.975], [-5.982, 5.005, 17.987], [-2.136, 6.313, 17.983], [-4.947, 8.319, 18.599], [-1.106, 9.599, 18.622], [-1.091, 3.199, 18.614], [-4.206, 6.094, 19.551], [-0.352, 7.383, 19.556], [-0.362, 0.961, 19.547], [-3.467, 3.882, 20.512], [0.386, 5.167, 20.5], [-3.466, 10.288, 20.505], [1.415, 8.454, 21.148], [-6.276, 5.872, 21.122], [-2.415, 7.174, 21.131], [-4.895, 8.145, 21.227], [-1.033, 9.438, 21.259], [-1.049, 3.032, 21.232], [-3.097, 2.795, 22.902], [0.744, 4.084, 22.851], [-3.115, 9.211, 22.86]]}}, {"contact_face": "(100)", "contact_strains_percent": [4.5, 0.6], "area_angstrom2": 88.8, "formula": "Ni33Si107Sn32", "electron_barrier_eV": 0.53, "hole_barrier_eV": 0.59, "interface_energy_J_per_m2": 0.91, "depth_of_the_deepest_atom_whose_bonding_differs_from_the_bulks_angstrom": 4.1, "k_mesh": [6, 2, 1], "largest_force_eV_per_angstrom": 0.068, "relaxation_settled": true, "thickest_mixed_layer_angstrom": 2.6, "contact_atoms": 65, "contact_atoms_over_3.6_angstrom_from_the_semiconductors": 34, "structure_from_the_learned_potential": {"lattice_angstrom": [[3.846, 3.846, 0.0], [-11.539, 11.539, 0.0], [4.56, -0.957, 36.624]], "species": ["Ni", "Ni", "Ni", "Ni", "Sn", "Sn", "Sn", "Sn", "Ni", "Sn", "Sn", "Ni", "Sn", "Ni", "Sn", "Ni", "Ni", "Ni", "Ni", "Si", "Si", "Si", "Si", "Si", "Ni", "Ni", "Si", "Si", "Si", "Si", "Si", "Si", "Si", "Si", "Si", "Si", "Si", "Si", "Si", "Si", "Si", "Si", "Si", "Si", "Si", "Si", "Si", "Si", "Si", "Si", "Si", "Si", "Si", "Si", "Si", "Si", "Si", "Si", "Si", "Si", "Si", "Si", "Si", "Si", "Si", "Si", "Si", "Si", "Si", "Si", "Si", "Si", "Si", "Si", "Si", "Si", "Si", "Si", "Si", "Si", "Si", "Si", "Si", "Si", "Si", "Si", "Si", "Si", "Si", "Si", "Si", "Si", "Si", "Si", "Si", "Si", "Si", "Si", "Si", "Si", "Si", "Si", "Si", "Si", "Si", "Si", "Si", "Si", "Si", "Si", "Si", "Si", "Si", "Si", "Si", "Si", "Ni", "Si", "Si", "Si", "Si", "Si", "Ni", "Si", "Si", "Ni", "Si", "Si", "Si", "Si", "Ni", "Si", "Ni", "Ni", "Ni", "Sn", "Ni", "Sn", "Sn", "Sn", "Sn", "Sn", "Sn", "Sn", "Ni", "Ni", "Ni", "Ni", "Sn", "Sn", "Sn", "Sn", "Sn", "Sn", "Sn", "Sn", "Ni", "Ni", "Ni", "Ni", "Ni", "Ni", "Ni", "Ni", "Sn", "Sn", "Sn", "Sn", "Sn", "Sn", "Sn", "Sn"], "cartesian_positions_angstrom": [[-9.28, 9.714, -15.558], [-3.516, 4.06, -15.378], [-0.657, 1.113, -15.43], [-6.351, 6.842, -15.258], [-4.957, 11.018, -14.726], [-7.897, 14.012, -14.775], [0.82, 5.59, -14.536], [-2.119, 8.246, -14.358], [-0.769, 3.665, -13.736], [-8.523, 10.885, -13.514], [0.728, 1.597, -13.383], [-6.165, 12.635, -13.262], [-2.866, 5.087, -13.155], [2.05, 3.872, -13.143], [-5.403, 7.804, -13.005], [-3.555, 9.913, -12.749], [-0.584, 5.893, -12.338], [-8.406, 13.233, -12.352], [-2.954, 7.453, -11.947], [-4.582, 11.754, -11.908], [0.21, 3.872, -11.683], [3.467, 3.854, -11.442], [-7.066, 11.598, -11.411], [-0.807, 7.9, -11.304], [1.8, 5.452, -11.195], [-5.544, 9.827, -11.132], [-3.481, 9.16, -10.56], [-3.783, 6.048, -10.299], [-7.682, 9.502, -10.34], [0.037, 2.037, -10.186], [-0.131, 5.952, -10.1], [-7.705, 13.479, -10.099], [-5.712, 5.838, -8.924], [-5.669, 9.527, -8.924], [-1.937, 1.969, -8.843], [-9.542, 9.657, -8.866], [-2.007, 5.729, -8.782], [1.91, 1.901, -8.762], [-5.728, 11.503, -7.569], [-1.922, 7.736, -7.527], [-5.775, 7.691, -7.494], [1.914, 3.874, -7.482], [-1.954, 3.843, -7.43], [-9.6, 11.521, -7.436], [-7.697, 7.694, -6.133], [-7.642, 11.537, -6.137], [-3.883, 3.844, -6.11], [-3.84, 7.698, -6.136], [-11.546, 11.536, -6.114], [-0.004, 3.851, -6.113], [-7.693, 9.616, -4.76], [-7.693, 13.462, -4.76], [-3.846, 5.77, -4.76], [-3.846, 9.616, -4.76], [0.0, 1.923, -4.76], [0.0, 5.77, -4.76], [-5.77, 5.77, -3.4], [-5.77, 9.616, -3.4], [-1.923, 1.923, -3.4], [-1.923, 5.77, -3.4], [-9.616, 9.616, -3.4], [-9.616, 13.462, -3.4], [-5.77, 7.693, -2.04], [-5.77, 11.539, -2.04], [-1.923, 3.846, -2.04], [-1.923, 7.693, -2.04], [-9.616, 11.539, -2.04], [1.923, 3.846, -2.04], [-3.846, 3.846, -0.68], [-3.846, 7.693, -0.68], [-11.539, 11.539, -0.68], [0.0, 3.846, -0.68], [-7.693, 7.693, -0.68], [-7.693, 11.539, -0.68], [-3.846, 5.77, 0.68], [-3.846, 9.616, 0.68], [0.0, 1.923, 0.68], [0.0, 5.77, 0.68], [-7.693, 9.616, 0.68], [-7.693, 13.462, 0.68], [-1.923, 1.923, 2.04], [-1.923, 5.77, 2.04], [-9.616, 9.616, 2.04], [-9.616, 13.462, 2.04], [-5.77, 5.77, 2.04], [-5.77, 9.616, 2.04], [-1.923, 3.846, 3.4], [-1.923, 7.693, 3.4], [-9.616, 11.539, 3.4], [1.923, 3.846, 3.4], [-5.77, 7.693, 3.4], [-5.77, 11.539, 3.4], [-11.539, 11.539, 4.76], [0.0, 3.846, 4.76], [-7.693, 7.693, 4.76], [-7.693, 11.539, 4.76], [-3.846, 3.846, 4.76], [-3.846, 7.693, 4.76], [0.025, 1.931, 6.114], [-0.016, 5.788, 6.12], [-7.716, 9.601, 6.12], [-7.68, 13.456, 6.134], [-3.842, 5.767, 6.132], [-3.842, 9.61, 6.121], [-1.924, 1.991, 7.42], [-5.781, 9.536, 7.445], [-1.924, 9.61, 7.504], [1.944, 1.925, 7.5], [-5.767, 13.431, 7.525], [-1.926, 5.808, 7.524], [1.962, 3.938, 8.756], [-5.769, 11.415, 8.823], [-1.8, 3.839, 8.886], [-9.587, 11.525, 8.89], [-5.786, 7.661, 8.896], [-1.856, 7.772, 8.931], [-2.984, 5.899, 9.664], [-0.031, 0.11, 10.166], [0.154, 3.849, 10.223], [-3.901, 11.255, 10.259], [-7.636, 11.403, 10.271], [-3.718, 3.862, 10.284], [-5.83, 9.362, 10.626], [-3.994, 7.855, 10.553], [-8.3, 13.501, 11.249], [-1.883, 7.429, 11.262], [-8.247, 9.454, 11.484], [-0.146, 5.75, 11.602], [0.36, 1.949, 11.658], [-2.56, 5.33, 11.937], [-3.626, 9.712, 11.927], [-5.919, 7.66, 12.202], [-6.661, 12.356, 12.276], [-3.726, 7.082, 12.909], [-6.513, 9.724, 13.03], [-1.917, 2.767, 13.054], [-9.441, 13.03, 13.076], [-1.577, 8.927, 13.323], [-7.127, 14.627, 13.442], [-4.599, 11.572, 13.624], [-7.756, 11.476, 14.558], [-4.84, 8.598, 14.727], [-2.017, 5.806, 14.744], [0.968, 2.959, 14.767], [-4.458, 6.144, 15.446], [-10.151, 11.979, 15.458], [-1.468, 3.376, 15.46], [-7.325, 9.034, 15.474], [2.762, 4.776, 16.272], [-0.089, 7.56, 16.262], [-3.027, 10.399, 16.304], [-5.968, 13.336, 16.271], [-0.39, 4.439, 17.486], [-3.281, 7.232, 17.446], [-6.214, 10.214, 17.402], [-9.088, 13.146, 17.426], [-2.301, 2.534, 18.021], [-5.182, 5.33, 18.01], [-8.118, 8.283, 17.924], [-10.978, 11.23, 17.974], [1.858, 3.861, 18.723], [-0.998, 6.685, 18.706], [-3.923, 9.529, 18.646], [-6.841, 12.484, 18.666], [-0.041, 1.93, 19.288], [-2.879, 4.777, 19.297], [-5.852, 7.625, 19.146], [-8.734, 10.584, 19.196], [0.652, 5.543, 20.476], [-2.239, 8.299, 20.41], [-5.153, 11.254, 20.276], [-8.007, 14.183, 20.322]]}, "structure_relaxed_in_r2scan": {"lattice_angstrom": [[3.846, 3.846, 0.0], [-11.539, 11.539, 0.0], [4.581, -0.962, 36.639]], "species": ["Ni", "Ni", "Ni", "Ni", "Sn", "Sn", "Sn", "Sn", "Ni", "Sn", "Sn", "Ni", "Sn", "Ni", "Sn", "Ni", "Ni", "Ni", "Ni", "Si", "Si", "Si", "Si", "Si", "Ni", "Ni", "Si", "Si", "Si", "Si", "Si", "Si", "Si", "Si", "Si", "Si", "Si", "Si", "Si", "Si", "Si", "Si", "Si", "Si", "Si", "Si", "Si", "Si", "Si", "Si", "Si", "Si", "Si", "Si", "Si", "Si", "Si", "Si", "Si", "Si", "Si", "Si", "Si", "Si", "Si", "Si", "Si", "Si", "Si", "Si", "Si", "Si", "Si", "Si", "Si", "Si", "Si", "Si", "Si", "Si", "Si", "Si", "Si", "Si", "Si", "Si", "Si", "Si", "Si", "Si", "Si", "Si", "Si", "Si", "Si", "Si", "Si", "Si", "Si", "Si", "Si", "Si", "Si", "Si", "Si", "Si", "Si", "Si", "Si", "Si", "Si", "Si", "Si", "Si", "Si", "Si", "Ni", "Si", "Si", "Si", "Si", "Si", "Ni", "Si", "Si", "Ni", "Si", "Si", "Si", "Si", "Ni", "Si", "Ni", "Ni", "Ni", "Sn", "Ni", "Sn", "Sn", "Sn", "Sn", "Sn", "Sn", "Sn", "Ni", "Ni", "Ni", "Ni", "Sn", "Sn", "Sn", "Sn", "Sn", "Sn", "Sn", "Sn", "Ni", "Ni", "Ni", "Ni", "Ni", "Ni", "Ni", "Ni", "Sn", "Sn", "Sn", "Sn", "Sn", "Sn", "Sn", "Sn"], "cartesian_positions_angstrom": [[-9.3, 9.726, -15.537], [-3.544, 4.082, -15.37], [-0.667, 1.143, -15.436], [-6.342, 6.83, -15.276], [-4.948, 10.992, -14.712], [-7.91, 14.03, -14.77], [0.805, 5.587, -14.575], [-2.129, 8.251, -14.336], [-0.737, 3.673, -13.743], [-8.523, 10.883, -13.474], [0.731, 1.584, -13.36], [-6.154, 12.649, -13.275], [-2.872, 5.048, -13.092], [2.075, 3.901, -13.151], [-5.374, 7.76, -12.985], [-3.544, 9.927, -12.741], [-0.575, 5.888, -12.383], [-8.38, 13.247, -12.33], [-2.96, 7.448, -11.933], [-4.568, 11.766, -11.885], [0.232, 3.89, -11.668], [3.445, 3.859, -11.416], [-7.029, 11.629, -11.403], [-0.811, 7.845, -11.245], [1.812, 5.456, -11.168], [-5.57, 9.864, -11.153], [-3.536, 9.15, -10.53], [-3.779, 6.032, -10.306], [-7.678, 9.508, -10.313], [0.04, 2.043, -10.179], [-0.129, 5.938, -10.091], [-7.721, 13.498, -10.084], [-5.723, 5.829, -8.931], [-5.648, 9.506, -8.934], [-1.947, 1.96, -8.832], [-9.544, 9.669, -8.86], [-2.013, 5.717, -8.783], [1.896, 1.899, -8.749], [-5.73, 11.496, -7.587], [-1.918, 7.723, -7.531], [-5.778, 7.681, -7.491], [1.913, 3.872, -7.477], [-1.954, 3.837, -7.429], [-9.609, 11.522, -7.42], [-7.702, 7.693, -6.137], [-7.637, 11.538, -6.141], [-3.883, 3.841, -6.109], [-3.839, 7.698, -6.14], [-11.555, 11.533, -6.105], [-0.007, 3.852, -6.111], [-7.693, 9.616, -4.76], [-7.693, 13.462, -4.76], [-3.846, 5.77, -4.76], [-3.846, 9.616, -4.76], [0.0, 1.923, -4.76], [0.0, 5.77, -4.76], [-5.77, 5.77, -3.4], [-5.77, 9.616, -3.4], [-1.923, 1.923, -3.4], [-1.923, 5.77, -3.4], [-9.616, 9.616, -3.4], [-9.616, 13.462, -3.4], [-5.77, 7.693, -2.04], [-5.77, 11.539, -2.04], [-1.923, 3.846, -2.04], [-1.923, 7.693, -2.04], [-9.616, 11.539, -2.04], [1.923, 3.846, -2.04], [-3.846, 3.846, -0.68], [-3.846, 7.693, -0.68], [-11.539, 11.539, -0.68], [0.0, 3.846, -0.68], [-7.693, 7.693, -0.68], [-7.693, 11.539, -0.68], [-3.846, 5.77, 0.68], [-3.846, 9.616, 0.68], [0.0, 1.923, 0.68], [0.0, 5.77, 0.68], [-7.693, 9.616, 0.68], [-7.693, 13.462, 0.68], [-1.923, 1.923, 2.04], [-1.923, 5.77, 2.04], [-9.616, 9.616, 2.04], [-9.616, 13.462, 2.04], [-5.77, 5.77, 2.04], [-5.77, 9.616, 2.04], [-1.923, 3.846, 3.4], [-1.923, 7.693, 3.4], [-9.616, 11.539, 3.4], [1.923, 3.846, 3.4], [-5.77, 7.693, 3.4], [-5.77, 11.539, 3.4], [-11.539, 11.539, 4.76], [0.0, 3.846, 4.76], [-7.693, 7.693, 4.76], [-7.693, 11.539, 4.76], [-3.846, 3.846, 4.76], [-3.846, 7.693, 4.76], [0.016, 1.928, 6.104], [-0.02, 5.786, 6.111], [-7.73, 9.594, 6.114], [-7.69, 13.457, 6.131], [-3.854, 5.766, 6.137], [-3.845, 9.61, 6.126], [-1.931, 1.982, 7.411], [-5.799, 9.532, 7.434], [-1.934, 9.615, 7.526], [1.926, 1.92, 7.484], [-5.779, 13.427, 7.528], [-1.927, 5.806, 7.508], [1.938, 3.922, 8.735], [-5.805, 11.402, 8.805], [-1.786, 3.84, 8.85], [-9.618, 11.535, 8.877], [-5.827, 7.67, 8.92], [-1.805, 7.747, 8.905], [-2.993, 5.926, 9.658], [-0.064, 0.108, 10.148], [0.141, 3.836, 10.213], [-3.956, 11.263, 10.256], [-7.671, 11.399, 10.273], [-3.69, 3.85, 10.236], [-5.744, 9.326, 10.658], [-3.97, 7.83, 10.585], [-8.309, 13.489, 11.252], [-1.854, 7.45, 11.26], [-8.23, 9.441, 11.472], [-0.138, 5.76, 11.568], [0.327, 1.936, 11.649], [-2.548, 5.344, 11.93], [-3.549, 9.725, 11.901], [-5.898, 7.661, 12.24], [-6.599, 12.4, 12.266], [-3.713, 7.115, 12.928], [-6.52, 9.706, 13.05], [-1.93, 2.829, 13.037], [-9.48, 13.039, 13.068], [-1.536, 8.935, 13.343], [-7.107, 14.669, 13.415], [-4.566, 11.565, 13.625], [-7.736, 11.497, 14.544], [-4.814, 8.632, 14.758], [-2.01, 5.828, 14.748], [0.984, 2.985, 14.792], [-4.45, 6.179, 15.483], [-10.126, 12.002, 15.454], [-1.47, 3.386, 15.48], [-7.312, 9.056, 15.495], [2.774, 4.777, 16.257], [-0.097, 7.567, 16.26], [-3.027, 10.401, 16.322], [-5.97, 13.331, 16.25], [-0.368, 4.455, 17.502], [-3.249, 7.249, 17.482], [-6.194, 10.231, 17.436], [-9.08, 13.173, 17.437], [-2.283, 2.532, 17.986], [-5.176, 5.338, 18.029], [-8.105, 8.302, 17.907], [-10.96, 11.234, 17.95], [1.881, 3.882, 18.776], [-0.979, 6.692, 18.752], [-3.904, 9.575, 18.714], [-6.816, 12.517, 18.694], [-0.034, 1.947, 19.286], [-2.87, 4.766, 19.3], [-5.829, 7.638, 19.156], [-8.715, 10.614, 19.188], [0.69, 5.571, 20.506], [-2.233, 8.308, 20.446], [-5.134, 11.285, 20.311], [-7.992, 14.195, 20.337]]}}], "notes_on_the_results": {"notes": ["in 1 of its 2 cells the two crystals have mixed, so the interface isn't abrupt: the barrier there is that of the mixed layer found, and not of the contact's own crystal and face, and the interface energy includes the heat of that reaction, as far as this thin cell and short search let it go", "the search could add or remove atoms at the chemical potentials given, as if from a reservoir, and the interface energy includes what that gained; had the two crystals been their only source, with pure elements left over, the same cells would give 1.01 J/m², or less if those elements reacted in turn"]}, "run_times": ["structure search with the learned potential PET-MAD, 3 runs (151 to 193 atoms): 960 to 1,160 s each on 16 vCPUs (AMD EPYC).", "r²SCAN relaxation in our DFT code, 2 runs (151 to 172 atoms): 104 to 436 s each on 16 vCPUs (AMD EPYC, Intel Xeon).", "r²SCAN single point in our DFT code (151 atoms): 1,317 s on 16 vCPUs (AMD EPYC).", "r²SCAN single point in our DFT code (172 atoms): 268 s on 16 vCPUs (AMD EPYC)."]}